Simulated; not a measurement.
{"formula": "KLi2PS4", "space_group": "I-42m", "property": "band gap under pressure", "method": {"name": "r²SCAN, from cells of slightly less and more volume with the shape and atoms relaxed, at 0 K", "program": "dft", "known_error": "In our tests of r²SCAN on nine mostly stiff crystals without moments, the gap's dE/d ln V was on average 1.0 eV from the measured one and its dE/dP 7 meV per GPa, though a soft crystal's error per GPa can be many times that."}, "notes": ["The remaining notes are on the crystal's structure and ground state.", "The gap in r²SCAN is typically 20 to 30% too narrow, by our tests."], "structure": {"cell": {"a": 6.496, "c": 8.127}, "sites": [["K", "2a", 0, 0, 0], ["Li", "4d", 0, 0.5, 0.25], ["P", "2b", 0, 0, 0.5], ["S", "8i", 0.1833, 0.1833, 0.3557]], "relaxed_in": "r²SCAN", "starting_structure": "a calculated one, made by putting other elements into a structure from the Materials Project or the Crystallography Open Database and relaxing it with the learned potential PET-OMat"}, "values": {"gap_slope_with_pressure_meV_per_GPa": -60.5, "gap_slope_with_log_volume_eV": 1.84, "least_direct_gap_slope_with_log_volume_eV": 2.17, "hydrostatic_bulk_modulus_GPa": 30.5}, "ground_state": {"method": "r²SCAN", "program": "dft", "energy_above_hull_meV_per_atom": 0, "band_gap_eV": 2.81, "magnetic_order": "none"}, "notes_on_the_results": {"notes": ["With 2% less and more volume (steps of 0.02 in ln V), and the shape and atoms relaxed, the pressure changes by +0.64 and −0.58 GPa, which is a bulk modulus of 30.5 GPa. Each 1% of volume changes a by 0.22% and c by 0.56%.", "The r²SCAN gap changes by −39 meV when squeezed and by +35 meV when stretched, so dE/d ln V is 1.84 eV and dE/dP is −60.5 meV per GPa.", "The least direct gap changes by −44 meV when squeezed and by +43 meV when stretched, so its dE/d ln V is 2.17 eV and its dE/dP is −71.3 meV per GPa."]}, "run_times": {"this_property": ["r²SCAN relaxation in a fixed cell, 5 runs (8 atoms, 6×6×6 k-mesh): from 15 s (1 step) to 31 s (4 steps) on 4 vCPUs (Intel Xeon), summing to 1.8 min.", "r²SCAN single point with band energies, 3 runs (8 atoms, 75 k-points, bands at 38 k-points): 13 to 14 s each on 4 vCPUs (Intel Xeon), summing to 41 s.", "Together these used 9.8 vCPU-minutes."]}}